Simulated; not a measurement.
{"step": "CCHCHCCCH2CC* → CCHCHCCCHCC* + H*", "face": "Ir(211)", "about": "Part of a network of reactions for the thermal atomic layer deposition of Ir on itself. The slab was cut from the crystal at rev-vdW-DF2's lattice (a = 3.859 Å), and is 8.5 Å thick, with its lowest 50% of atoms held. It has (111) terraces three atoms wide, between (100) steps. In rev-vdW-DF2's tests of this slab with Cl, CO and an adatom, a finer k-mesh than the energies' moved an energy of adsorption by up to 0.008 eV (0.4%), a wider cell (where the site was the same) by 0.009 eV (0.5%), and more held layers by 0.02 eV (1.2%), where the percentages are of those energies' mean size.", "method": "Plane-wave PAW DFT in our DFT code. rev-vdW-DF2 made the structures and vibrations, from starts that learned potentials proposed, and r²SCAN+rVV10, optB88-vdW and RPBE are single points on those structures. optB88-vdW is close kin to rev-vdW-DF2, so their agreement shows little, and RPBE has no dispersion, so it binds large fragments too weakly. A star marks what is adsorbed. Each fragment is alone in its cell on a clean face, where a film that grows is crowded and rough. Energies are electronic, with no zero-point energy unless they say so. The slab is Ir72, with its lowest 36 atoms held, in a cell of 1.09 nm² by 25 Å, with a dipole correction. Its k-mesh is 2×2 shifted for structures and 3×3 shifted for energies, which are extrapolated from a Gaussian smearing of 0.2 eV. Each energy had a search for lower electronic states. rev-vdW-DF2's also tested for a magnet, and the other methods have spin only where it found one. Wavenumbers are with the slab held still, so by the reduced mass the stretch of a bond to one of its atoms is too low, by up to about half where that atom is much the lighter. Reactants and products are each at their lowest found, and apart, from runs that aren't among those timed here. Atoms count as bonded within 1.22 times the sum of their covalent radii plus 0.1 Å, and hollows of different stacking aren't told apart.", "search": "The learned potential PET-MAD began 18 scans and 40 guesses with the bonds half made, and refined the lowest, which it also tried at 24 other places. Another learned potential climbed from 32 copies of the lowest tops. DFT tried 1 of the lowest paths, and a lower one may exist. Moves between sites and conformers are taken to be faster than the step. One calculator jumped between all these structures, which is the likely cause of any warning on its trajectory's energy.", "known_errors": ["Against 15 barriers of small molecules on Ru, Rh, Ir and NiAl, derived from measurements (three are those of functionals that match molecular beams, one of them RPBE), the mean absolute error was 0.41 eV (46% of the mean size) in rev-vdW-DF2, 0.50 (55%) in r²SCAN+rVV10, 0.35 (39%) in optB88-vdW and 0.16 (18%) in RPBE. On average rev-vdW-DF2 put the 7 from the gas 0.56 eV (77%) too low, the 5 splittings on the surface 0.29 eV (31%) too low and the 3 recombinations 0.28 eV (22%) too high. In rev-vdW-DF2, 29 differences between them of over 0.2 eV (0.87 on average) were 58% off, and 86% had the right sign. So rev-vdW-DF2 missed our pass mark (0.2 eV and 25%, with differences under 50% off and 85% right in sign). RPBE met it. Trends between faces are barely tested. No measured case had a halogen, a precursor or a large ligand, or was on Mo or a silicide.", "A random 162 steps were searched again on PET-MAD alone, about three times as hard and from another seed. In rev-vdW-DF2 its top was over 0.1 eV lower (about 14% of a typical barrier) in 24, and that much higher in 11. Only 10 of the lower ones were converged saddles that lead to the products, and those were at most 0.5 eV lower.", "As a test of the program alone, VASP made r²SCAN+rVV10 single points on the same structures for 1099 steps of smaller fragments without spin. Its barriers differed from our DFT code's by a mean 0.004 eV (0.6% of their mean size), and by at most 0.03."], "outcome": "The top is a saddle that was converged on DFT's forces, with a negative curvature along its mode. DFT relaxations from its two sides gave the structures before and after it. Those could stop at 0.05 eV/Å, so either may be a shelf and no true minimum.", "top_above_the_reactants_eV": {"rev-vdW-DF2": 1.06, "r²SCAN+rVV10": 1.08, "optB88-vdW": 1.14, "RPBE": 1.34, "range": "0.28 eV, 24% of their mean size (0.08 eV without RPBE)"}, "reaction_energy_eV": {"rev-vdW-DF2": 0.01, "r²SCAN+rVV10": -0.09, "optB88-vdW": 0.15, "RPBE": 0.23, "range": "0.32 eV, 267% of their mean size (0.24 eV without RPBE)", "signs": "differ"}, "rates": {"about": "By transition-state theory, at kT/h over the highest in free energy of the top and the two sides, with no tunnelling, diffusion or count of equivalent paths. Where two fragments meet, a constant is per site, and is to be multiplied by both coverages. The adsorbate's atoms vibrate harmonically on a rigid slab, with imaginary modes and those under 50 cm⁻¹ raised to that, which understates the entropy of what is loosely bound.", "°C": [200, 300, 400], "forward": {"rev-vdW-DF2_zero_point_change_to_the_top_eV": -0.19, "rev-vdW-DF2_prefactor_over_the_top_at_300_°C_per_s": "8.2e+12", "log10_rate_constant_per_s": {"rev-vdW-DF2": [3.6, 5.3, 6.5], "r²SCAN+rVV10": [3.3, 5.0, 6.3], "optB88-vdW": [2.7, 4.5, 5.9], "RPBE": [0.6, 2.8, 4.4], "range": [3.0, 2.5, 2.1], "range_without_RPBE": [0.9, 0.8, 0.6]}}, "backward": {"rev-vdW-DF2_zero_point_change_to_the_top_eV": -0.03, "rev-vdW-DF2_prefactor_over_the_top_at_300_°C_per_s": "1.6e+13", "log10_rate_constant_per_s": {"rev-vdW-DF2": [2.3, 4.3, 5.6], "r²SCAN+rVV10": [0.9, 3.1, 4.7], "optB88-vdW": [2.9, 4.7, 6.0], "RPBE": [1.7, 3.8, 5.2], "range": [2.0, 1.6, 1.3], "range_without_RPBE": [2.0, 1.6, 1.3]}}}, "in_rev-vdW-DF2": {"apart": {"CCHCHCCCH2CC*": "C to 3 Ir; C to 2 Ir (×2); C to 1 Ir (×2)", "CCHCHCCCHCC*": "C to 3 Ir; C to 2 Ir (×4); C to 1 Ir", "H*": "H to 2 Ir"}, "along_the_path": {"before": {"eV_against_the_top_on_the_structures_mesh": -0.74, "parting_C3–H5_Å": 1.1, "bonded": "C to 3 Ir; C to 2 Ir (×2); C to 1 Ir (×2)"}, "top": {"eV_against_the_top_on_the_structures_mesh": 0.0, "parting_C3–H5_Å": 1.57, "bonded": "C to 4 Ir; C to 2 Ir (×2); H to 1 Ir; C to 1 Ir (×2)"}, "after": {"eV_against_the_top_on_the_structures_mesh": -0.28, "parting_C3–H5_Å": 2.42, "bonded": "C to 4 Ir; C to 2 Ir (×2); H to 1 Ir; C to 1 Ir (×2)"}}, "at_the_top": {"bonds_to_the_slab_Å": {"C1–Ir(s)": [2.05, 2.06, 2.3, 2.34], "C2–Ir(s)": [2.06, 2.31], "H5–Ir(s)": [1.73], "C6–Ir(s)": [2.03], "C7–Ir(s)": [2.02], "C12–Ir(s)": [1.87, 2.08]}, "own_bonds_Å": {"C1–C2": 1.43, "C2–C3": 1.47, "C3–C6": 1.43, "C6–C7": 1.38, "C7–C8": 1.41, "C8–C10": 1.39, "C10–C12": 1.4}, "bader_charge_e": -0.92, "bader_charges_e": {"C1": -0.39, "C2": -0.15, "C3": -0.01, "C6": -0.14, "C7": -0.14, "C8": 0.02, "C10": 0.02, "C12": -0.33}, "work_function_eV": {"clean": 5.53, "with_it": 4.76}, "d_band_centre_of_the_bonded_atoms_when_clean_eV": -2.08, "largest_move_of_a_slab_atom_Å": 0.24, "wavenumbers_cm-1": "898i 63 172 201 249 311 336 359 377 419 430 443 468 494 531 649 716 719 752 810 875 883 965 995 1068 1089 1187 1212 1245 1303 1362 1396 1498 3035 3071 3097", "structure_Å": "C1 0.00 0.00 0.20; C2 1.28 0.46 0.63; C3 2.02 -0.40 1.56; H4 2.51 0.00 2.45; H5 3.38 -0.36 0.79; C6 1.56 -1.76 1.50; C7 2.22 -2.91 1.91; C8 2.97 -3.29 3.05; H9 2.93 -2.73 3.99; C10 3.78 -4.39 2.83; H11 4.48 -4.80 3.56; C12 3.69 -4.87 1.51; Ir(s) -0.54 1.20 -1.39; Ir(s) 1.60 -0.56 -1.41; Ir(s) 0.20 -2.29 0.09; Ir(s) -1.96 -0.60 0.02; Ir(s) 1.95 1.99 -0.57; Ir(s) 4.11 0.26 -0.64; Ir(s) 2.30 -4.03 0.23; Ir(s) 4.37 -5.84 0.07"}}, "run_times": ["a search for a fragment's poses with the learned potential PET-MAD (84 atoms): 583 s on 16 vCPUs (Intel Xeon).", "a search for a step's saddles with the learned potential PET-MAD (84 atoms): 730 s on 16 vCPUs (AMD EPYC).", "rev-vdW-DF2 search for a saddle and its ends in our DFT code, with the learned potential PET-MAD choosing the steps (84 atoms): 624 s on 16 vCPUs (AMD EPYC).", "rev-vdW-DF2 relaxation of a slab in our DFT code (72 atoms): 37 s on 16 vCPUs (AMD EPYC).", "rev-vdW-DF2 single point on a slab in our DFT code, with a search for lower electronic states, 3 runs (72 to 84 atoms): 23 to 314 s each on 16 vCPUs (AMD EPYC).", "r²SCAN+rVV10 single point on a slab in our DFT code, with a search for lower electronic states, 2 runs (72 to 84 atoms): 120 to 222 s each on 16 vCPUs (AMD EPYC).", "optB88-vdW single point on a slab in our DFT code, with a search for lower electronic states, 2 runs (72 to 84 atoms): 48 to 62 s each on 16 vCPUs (AMD EPYC).", "RPBE single point on a slab in our DFT code, with a search for lower electronic states, 2 runs (72 to 84 atoms): 37 to 58 s each on 16 vCPUs (AMD EPYC).", "searches for saddles and their ends with a learned potential, and not DFT (84 atoms): 38 s on one shared H100.", "rev-vdW-DF2 force constants of an adsorbate by finite differences in our DFT code, 2 runs (84 atoms): 2,045 to 2,943 s each on 16 vCPUs (Intel Xeon)."]}